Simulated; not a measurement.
{"material": "P6/mmm YbSi₂(11-20) on Fd-3m ScNi₂(111)", "family": "joints between two conductors", "design": {"substrate": "ScNi2", "film": "YbSi2", "fit": 1}, "method": "One abrupt interface between two stoichiometric slabs in vacuum, at 0 K, with the film strained to the substrate. Indices are on the axes of each space group's standard setting. Each crystal was relaxed beforehand in r²SCAN+rVV10 in VASP. The learned potential PET-MAD ranked its faces and endings, and with D3 chose the arrangement, and but for magnetic metals and some other magnets set the film's thinning and inner displacements and each slab's far face, which DFT holds as they are. r²SCAN+rVV10 in our DFT code (PAW, 480 eV, dipole correction) relaxed up to 6 Å on each side of the interface, and the same atoms of each slab alone, for up to three pairs of endings. The values are those of the pair with the highest work of separation less the cost of its two cuts, which is the potential's less what the bare slabs gain in DFT.", "check_against_measurements": {"summary": "The works were compared with published values for 30 pairs. The 6 pairs of solid elements, whose values rest on estimated surface energies, were 0.27 J/m² off (root mean square), but the 24 of a metal on a carbide, nitride or boride, mostly measured as liquid drops and then raised by 28% (the median by which the solid metals' calculated surface energies exceed their liquids' measured surface tensions), were 1.3 J/m² too high on average, and their differences hardly beat predicting none (1.15 against 1.26 J/m²). The work functions of 41 faces, nearly all of elements, were 0.31 eV off, and 0.11 eV too low on average. Works between other compounds, and the distance, are unchecked. About a fifth of the library was added after this comparison: most of its magnets, ordered alloys and semimetals, every crystal of over 24 atoms, and those with Pr, Nd or a noble gas.", "properties": {"work of separation": {"bar": "missed, with an error in a change of 1.18 J/m², against a bar of 0.45 and 1.44 for predicting no change", "least_change_taken_as_resolved": "1.45 J/m²"}, "contact potential": {"bar": "missed, with an error in a change of 0.41 eV, against a bar of 0.30 and 0.82 for predicting no change", "least_change_taken_as_resolved": "0.45 eV"}}}, "warnings": ["Nothing tests how far the two crystals would react in time, or whether this interface could be grown. Other faces, endings or oxygen contents can give very different values."], "substrate": {"formula": "ScNi2", "space_group": "Fd-3m", "lattice_lengths_A": [6.838, 6.838, 6.838], "face": "(111)", "cells_in_the_ending": 1, "outer_planes_before_relaxing": "Ni₃, Sc at 1.5 Å, Ni at 2.0 Å, Sc at 2.5 Å", "on_the_relaxed_bare_face": "each element's outermost atom lies at a depth of 0.0 Å for Ni and 1.1 Å for Sc", "bare_work_function_eV": 4.78}, "film": {"formula": "YbSi2", "space_group": "P6/mmm", "lattice_lengths_A": [3.996, 3.996, 4.191], "face": "(11-20)", "cells_in_the_ending": 1, "outer_planes_before_relaxing": "YbSi₂, YbSi₂ at 2.0 Å", "on_the_relaxed_bare_face": "each element's outermost atom lies at a depth of 0.0 Å for Si and 0.2 Å for Yb", "note": "The lattice lengths are the unstrained crystal's, and the bare levels the strained film's.", "bare_work_function_eV": 4.06}, "fit": "2 cells of YbSi₂(11-20) on 3 of ScNi₂(111), with [1-10-1] along [1-21], in 60.7 Å² and 90 atoms; the film is strained by +4.8% and −0.1% in the plane and −3.8% along its normal", "values": {"work_of_separation_J_per_m2": 3.39, "shortest_distance_across_A": 2.22, "contact_potential_eV": -0.72}, "standard_errors": {}, "definitions": {"work_of_separation_J_per_m2": "The energy to part the interface into two relaxed slabs, with the film still strained.", "shortest_distance_across_A": "The shortest distance between an atom of the substrate and one of the film.", "contact_potential_eV": "The film's work function less the substrate's, on the bare faces that join."}, "search": ["the learned potential PET-MAD, with D3's dispersion, relaxed 30 placings of 3 pairs of endings, and has a work of separation of 3.30 J/m² for this one", "ScNi₂ ends, before relaxing and in one cell of its face, in Ni₃, Sc at 1.5 Å, Ni at 2.0 Å, Sc at 2.5 Å", "YbSi₂ ends, before relaxing and in one cell of its face, in YbSi₂, YbSi₂ at 2.0 Å", "the potential has no spin, and was given Ca in place of Yb"], "other_endings": ["in the same DFT with ScNi₂ ending in Sc, Ni at 0.5 Å, Sc at 1.0 Å, Ni₃ at 2.5 Å, which ranks 0.44 J/m² behind: contact potential +0.28 eV and work of separation 2.93 J/m², with a bare work function of 3.78 eV for ScNi₂ and Si–Ni nearest across (its joined cell's furthest atom, of Yb, moved 0.41 Å)", "in the same DFT with ScNi₂ ending in Sc, Ni₃ at 1.5 Å, Sc at 3.0 Å, which ranks 1.42 J/m² behind: contact potential +1.30 eV and work of separation 2.15 J/m², with a bare work function of 2.76 eV for ScNi₂ and Si–Ni nearest across (its joined cell's furthest atom, of Si, moved 2.34 Å; less sure, for a rearranged joined cell and the start of a reaction or of mixing)"], "bonding": "shortest distance across 2.22 Å (Si–Ni, the film's atom first); contacts within 1.17 times their covalent radii and 0.7 Å of both atoms' shortest: Si–Ni 19.8 per nm² at 2.22–2.36 Å, Yb–Ni 4.9 per nm² at 2.50–2.91 Å, Yb–Sc 1.6 per nm² at 3.24 Å", "structure": {"cell_A": [[0.0, 8.374, 0.0], [-7.253, -4.187, 0.0], [0.0, 0.0, 35.84]], "symbols": "Sc Ni Sc Ni Ni Ni Sc Ni Sc Ni Ni Ni Sc Ni Sc Ni Ni Ni Sc Ni Sc Ni Ni Ni Sc Ni Sc Ni Ni Ni Sc Ni Sc Ni Ni Ni Sc Ni Sc Ni Ni Ni Sc Ni Sc Ni Ni Ni Sc Ni Sc Ni Ni Ni Yb Si Si Yb Si Si Yb Si Si Yb Si Si Yb Si Si Yb Si Si Yb Si Si Yb Si Si Yb Si Si Yb Si Si Yb Si Si Yb Si Si", "substrate_atoms": 54, "positions_from_the_learned_potential_A": [[-4.83, -0.0, 6.86], [-4.83, 2.79, 7.35], [-2.41, 1.39, 7.92], [-6.05, 3.49, 9.29], [-3.62, 3.49, 9.29], [-4.83, 1.39, 9.29], [-2.42, 1.4, 10.84], [-4.84, 0.0, 11.27], [-4.84, 2.79, 11.78], [-1.2, 0.69, 13.16], [-3.63, 0.69, 13.23], [-2.41, 2.8, 13.23], [-4.84, 2.79, 14.64], [-2.27, 1.32, 15.1], [-4.86, -0.04, 15.98], [-3.65, 2.11, 16.7], [-5.97, 2.1, 17.12], [-4.8, 4.13, 17.12], [-7.25, 4.18, 6.86], [-7.25, -1.4, 7.35], [-4.83, 5.58, 7.92], [-1.21, 3.49, 9.29], [-6.04, -0.7, 9.29], [-7.25, -2.8, 9.29], [-4.84, -2.79, 10.84], [-0.0, 0.0, 11.27], [-7.25, -1.4, 11.78], [-3.63, 4.9, 13.27], [-6.06, -3.48, 13.23], [-4.84, -1.38, 13.26], [-0.0, 2.79, 14.75], [-4.92, -2.77, 15.22], [-7.22, 4.18, 15.89], [-6.03, -2.15, 17.44], [-1.25, 2.08, 17.1], [-7.24, -0.02, 17.06], [-2.42, 4.18, 6.86], [-2.41, 6.98, 7.35], [-7.25, 1.39, 7.92], [-3.63, -0.7, 9.29], [-1.21, 7.68, 9.29], [-2.42, 5.58, 9.29], [-0.0, 5.58, 10.84], [-2.42, 4.19, 11.27], [-2.42, -1.4, 11.78], [-6.05, 0.7, 13.27], [-1.23, 4.89, 13.26], [-0.01, 6.99, 13.23], [-2.41, -1.38, 14.75], [-0.06, 5.65, 15.22], [-2.4, 4.23, 15.96], [-1.15, 6.3, 17.44], [-3.6, 6.28, 17.06], [-2.42, 0.05, 17.1], [-1.77, 5.22, 28.97], [-1.17, 2.08, 28.98], [-6.0, 2.07, 28.98], [-3.58, 2.07, 26.96], [-6.6, 1.04, 26.96], [-0.58, 3.11, 26.96], [-1.77, 5.21, 24.94], [-1.16, 2.07, 24.94], [-6.01, 2.07, 24.94], [-3.58, 2.07, 22.95], [-6.65, 1.02, 22.98], [-0.54, 3.13, 22.97], [-1.81, 5.15, 21.02], [-1.14, 2.08, 20.98], [-6.02, 2.06, 21.0], [-3.59, 2.07, 19.23], [-6.83, 1.16, 18.95], [-0.32, 2.97, 18.93], [-5.4, -1.06, 28.97], [-4.79, 4.17, 28.98], [-2.38, -0.02, 28.98], [-7.21, 4.17, 26.96], [-2.98, -1.05, 26.96], [-4.2, 5.21, 26.96], [-5.4, -1.07, 24.94], [-4.79, 4.16, 24.94], [-2.38, -0.02, 24.94], [-7.21, 4.17, 22.98], [-2.97, -1.1, 22.97], [-4.21, 5.26, 22.98], [-5.35, -1.0, 21.02], [-4.79, 4.19, 21.0], [-2.37, -0.04, 20.99], [-7.2, 4.16, 19.17], [-2.73, -1.21, 18.93], [-4.42, 5.34, 18.95]], "relaxed_positions_A": [[-4.83, -0.0, 6.86], [-4.83, 2.79, 7.35], [-2.41, 1.39, 7.92], [-6.05, 3.49, 9.29], [-3.62, 3.49, 9.29], [-4.83, 1.39, 9.29], [-2.42, 1.4, 10.84], [-4.84, 0.0, 11.27], [-4.84, 2.79, 11.78], [-1.19, 0.69, 13.18], [-3.62, 0.69, 13.24], [-2.41, 2.8, 13.24], [-4.82, 2.78, 14.64], [-2.27, 1.31, 15.11], [-4.86, -0.05, 16.02], [-3.64, 2.1, 16.71], [-5.94, 2.1, 17.17], [-4.79, 4.1, 17.17], [-7.25, 4.18, 6.86], [-7.25, -1.4, 7.35], [-4.83, 5.58, 7.92], [-1.21, 3.49, 9.29], [-6.04, -0.7, 9.29], [-7.25, -2.8, 9.29], [-4.84, -2.79, 10.84], [-0.0, 0.0, 11.27], [-7.25, -1.4, 11.78], [-3.62, 4.89, 13.29], [-6.05, -3.49, 13.25], [-4.84, -1.39, 13.27], [0.01, 2.78, 14.75], [-4.91, -2.78, 15.24], [-7.21, 4.17, 15.94], [-6.03, -2.17, 17.46], [-1.24, 2.06, 17.13], [-7.24, -0.03, 17.08], [-2.42, 4.18, 6.86], [-2.41, 6.98, 7.35], [-7.25, 1.39, 7.92], [-3.63, -0.7, 9.29], [-1.21, 7.68, 9.29], [-2.42, 5.58, 9.29], [-0.0, 5.58, 10.84], [-2.42, 4.19, 11.27], [-2.42, -1.4, 11.78], [-6.04, 0.69, 13.28], [-1.21, 4.89, 13.27], [0.0, 6.99, 13.25], [-2.4, -1.39, 14.75], [-0.05, 5.64, 15.24], [-2.38, 4.24, 16.01], [-1.13, 6.31, 17.46], [-3.59, 6.28, 17.08], [-2.4, 0.05, 17.13], [-1.76, 5.21, 28.88], [-1.16, 2.08, 28.9], [-6.0, 2.07, 28.9], [-3.58, 2.07, 26.88], [-6.59, 1.04, 26.87], [-0.57, 3.11, 26.87], [-1.76, 5.21, 24.85], [-1.15, 2.07, 24.85], [-6.0, 2.07, 24.85], [-3.58, 2.07, 22.9], [-6.63, 1.0, 22.92], [-0.53, 3.13, 22.92], [-1.78, 5.19, 21.0], [-1.17, 2.08, 20.96], [-5.99, 2.06, 20.96], [-3.57, 2.07, 19.21], [-6.84, 1.15, 18.96], [-0.32, 2.96, 18.95], [-5.39, -1.07, 28.88], [-4.78, 4.17, 28.9], [-2.37, -0.02, 28.9], [-7.2, 4.16, 26.88], [-2.97, -1.06, 26.87], [-4.19, 5.2, 26.87], [-5.39, -1.07, 24.85], [-4.78, 4.16, 24.85], [-2.37, -0.03, 24.85], [-7.2, 4.16, 22.92], [-2.97, -1.11, 22.92], [-4.19, 5.24, 22.92], [-5.38, -1.06, 21.0], [-4.77, 4.16, 20.96], [-2.39, -0.03, 20.96], [-7.2, 4.16, 19.18], [-2.72, -1.2, 18.95], [-4.42, 5.35, 18.96]], "largest_force_eV_per_A": 0.015}, "run_times": ["structure search with the learned potential PET-MAD and D3 (90 atoms): 208 s on 16 vCPUs (Intel Xeon).", "r²SCAN+rVV10 relaxation of a slab in our DFT code, 4 runs (36 to 90 atoms): 146 to 2,278 s each on 16 vCPUs (AMD EPYC, Intel Xeon).", "r²SCAN+rVV10 single point of a slab in our DFT code, 4 runs (36 to 90 atoms): 115 to 3,806 s each on 16 vCPUs (AMD EPYC).", "r²SCAN+rVV10 relaxation of a slab in our DFT code, 3 runs (54 atoms): 38 to 55 s each on 16 vCPUs (AMD EPYC).", "r²SCAN+rVV10 single point of a slab in our DFT code, 3 runs (54 atoms): 62 to 184 s each on 16 vCPUs (AMD EPYC)."]}